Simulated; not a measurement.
{"formula": "Ba2Ag2TeSe2", "space_group": "C2/m", "property": "relaxed structure and formation energy", "method": {"name": "r²SCAN+rVV10", "program": "dft"}, "notes": ["The values with spin–orbit coupling rest on a further run, with no atom moved. All the others leave it out.", "The hull is built from a list of measured and predicted phases of these elements, in the same method. Most of those were relaxed by a learned potential and then loosely by DFT, which in a few left the potential's cell as it was.", "In our tests the cohesive energies of 22 transition metals missed by 0.4 eV per atom on average, and a compound carries its elements' errors in proportion.", "The formation energy is relative to fcc Ag, bcc Ba, trigonal Te and trigonal Se.", "Our list of phases has no other structure of this formula, so none was compared.", "r²SCAN+rVV10 puts Cu's and Ag's filled d levels too high, so such a compound's gap is typically 0.6 to 1.1 eV too narrow, and can close.", "With spin–orbit coupling a gap in r²SCAN+rVV10 is usually too narrow, so it needn't be nearer the real one than the gap without."], "values": {"formation_energy_eV_per_atom": -1.296, "energy_above_hull_meV_per_atom": 108, "cohesive_energy_eV_per_atom": 3.97, "band_gap_eV": 1.25, "gap_is_direct": true, "least_direct_gap_eV": 1.25, "density_g_per_cm3": 5.81, "volume_Å3_per_atom": 31.7, "magnetic_order": "none", "formation_energy_with_spin_orbit_eV_per_atom": -1.293, "band_gap_with_spin_orbit_eV": 1.15, "least_direct_gap_with_spin_orbit_eV": 1.15, "dimensions_of_bonding": 3, "is_polar": false, "nearest_neighbours_Å": {"Ag–Se": 2.67, "Ag–Te": 2.85, "Ba–Se": 3.2}, "neighbours": {"Ag": "2 Se at 2.67 Å, 1 Te at 2.85 Å and 1 Ag at 3.00 Å [AgSe₂Te, with angles of 110 and 121°]", "Ba": "4 Se (1 at 3.20, 1 at 3.26 and 2 at 3.31 Å) and 2 Te at 3.40 Å [BaSe₄Te₂ octahedron, angles 85 to 98°]", "Te": "2 Ag at 2.85 Å (180° apart) and 4 Ba at 3.40 Å", "Se": "2 Ag at 2.67 Å (121° apart) and 4 Ba (1 at 3.20, 1 at 3.26 and 2 at 3.31 Å)"}, "shortest_distances_of_other_pairs_Å": {"Ag–Ba": 3.64}, "lowest_mixture_of_other_formulas": [{"formula": "BaSe", "space_group": "Fm-3m", "share_of_atoms": 0.571, "formation_energy_eV_per_atom": -2.395, "structure_is_from": "the Materials Project"}, {"formula": "Ag2Te", "space_group": "P2_1/c", "share_of_atoms": 0.429, "formation_energy_eV_per_atom": -0.081, "structure_is_from": "the Materials Project"}], "energy_above_that_mixture_meV_per_atom": 108}, "structure": {"cell": {"a": 15.677, "b": 4.638, "c": 6.456, "beta": 109.03}, "sites": [["Ag", "4i", 0.0894, 0, 0.6792], ["Ba", "4i", 0.3338, 0, 0.8123], ["Te", "2a", 0, 0, 0], ["Se", "4i", 0.3255, 0, 0.3102]], "relaxed_in": "r²SCAN+rVV10", "before_relaxation": {"source": "a calculated one from the Alexandria database", "space_group": "C2/m", "cell": {"a": 16.136, "b": 4.684, "c": 6.575, "beta": 105.69}, "sites": [["Ag", "4i", 0.1075, 0, 0.7212], ["Ba", "4i", 0.3395, 0, 0.805], ["Te", "2a", 0, 0, 0], ["Se", "4i", 0.3152, 0, 0.2956]]}}, "notes_on_the_results": {"notes": ["DFT reaches this structure both by itself and after a learned potential has taken the relaxation's first steps. No distortion of lower symmetry was looked for, except any that an order of spins or orbitals brings, so the crystal may be unstable against one.", "Through its 1 Te and 2 Se, Ag shares edges with 3 Ba, and corners with 3 Ag (Ag–Se/Te–Ag 121 to 180°) and 6 Ba. Through its 2 Te and 4 Se, Ba shares edges with 3 Ag and 7 Ba, and corners with 6 Ag and 4 Ba (Ba–Se/Te–Ba 176 to 180°).", "No moments survive from a start with parallel spins.", "The band gap is direct, at Γ."], "on_the_method": {"known_error": "On compounds with a large volume per atom in our tests, it missed measured formation enthalpies by 0.06 eV per atom and volumes by 1.7% on average. Its competing phases and elements may have used any of our builds. Put on one zero, their energies agreed within 0.13 meV per atom in nine of ten, but about one magnetic run in fifty ended in another state."}}, "run_times": {"relaxation_and_ground_state": ["The learned potential PET-MAD, first guess at the structure, which DFT may not use (7 atoms): 11 s on 4 vCPUs (AMD EPYC).", "r²SCAN+rVV10 single point, 4 runs (7 atoms): from 9 s (36 k-points) to 16 s (200 k-points) on 4 vCPUs (AMD EPYC), summing to 54 s.", "r²SCAN+rVV10 relaxation, 2 runs (7 atoms): 13 s (48 k-points, 5 steps) and 13 s (36 k-points, 6 steps) on 4 vCPUs (AMD EPYC).", "r²SCAN+rVV10 single point with band energies (7 atoms, 48 k-points, bands at 104 k-points): 10 s on 16 vCPUs (AMD EPYC).", "r²SCAN+rVV10 single point with band energies, 3 runs (7 atoms, 48 k-points): from 8 s (bands at 11 k-points) to 11 s (bands at 22 k-points) on 4 vCPUs (AMD EPYC), summing to 28 s.", "r²SCAN+rVV10+SOC single point with band energies, 2 runs (7 atoms, 36 k-points): 8 s (with a search for the band edges over many further k-points) and 9 s (bands at 9 k-points) on 16 vCPUs (AMD EPYC).", "Together these used 15 vCPU-minutes."]}}